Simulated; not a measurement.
{"formula": "MnAu3In", "space_group": "P2_1/m", "property": "relaxed structure and formation energy", "method": {"name": "r²SCAN", "program": "dft", "known_error": "On magnetic metals in our tests, it missed measured formation enthalpies by 0.08 eV per atom and volumes by 2% on average. Its competing phases and elements may have used any of our builds. Put on one zero, their energies agreed within 0.13 meV per atom in nine of ten, but about one magnetic run in fifty ended in another state."}, "notes": ["A learned potential took the relaxation's first steps, and DFT finished it. No distortion of lower symmetry was looked for, except any that an order of spins or orbitals brings, so the crystal may be unstable against one.", "The values with spin–orbit coupling rest on a further run, with no atom moved and the spins started along c. All the others leave it out.", "The hull is built from a list of measured and predicted phases of these elements, in the same method. Most of those were relaxed by a learned potential and then loosely by DFT, which in a few left the potential's cell as it was.", "In our tests the cohesive energies of 22 transition metals missed by 0.4 eV per atom on average, and a compound carries its elements' errors in proportion.", "The states at the Fermi level are averaged over about 0.1 eV.", "A label such as Au1 counts that element's sites, in the structure's order.", "The formation energy is relative to antiferromagnetic δ-Mn (lower in r²SCAN than its usual form), fcc Au and tetragonal In.", "Our list of phases has no other structure of this formula, so none was compared.", "r²SCAN can give a metal moments that are too large, or that the real one lacks, and can choose the wrong order."], "structure": {"cell": {"a": 5.956, "b": 3.69, "c": 8.728, "beta": 100.89}, "sites": [["Mn", "2e", 0.0404, 0.25, 0.2479], ["Au", "2e", 0.1606, 0.25, 0.5919], ["Au", "2e", 0.6473, 0.25, 0.6102], ["Au", "2e", 0.8091, 0.25, 0.9495], ["In", "2e", 0.5465, 0.25, 0.1878]], "relaxed_in": "r²SCAN", "before_relaxation": {"source": "a calculated one from the Alexandria database", "space_group": "P2_1/m", "cell": {"a": 6.08, "b": 3.663, "c": 8.768, "beta": 100.59}, "sites": [["Mn", "2e", 0.0388, 0.25, 0.2479], ["Au", "2e", 0.1608, 0.25, 0.592], ["Au", "2e", 0.6473, 0.25, 0.6102], ["Au", "2e", 0.8125, 0.25, 0.9484], ["In", "2e", 0.5499, 0.25, 0.1873]]}}, "values": {"formation_energy_eV_per_atom": -0.212, "energy_above_hull_meV_per_atom": 79, "cohesive_energy_eV_per_atom": 3.39, "band_gap_eV": 0.0, "states_at_fermi_level_per_eV_per_atom": 0.32, "unenhanced_sommerfeld_coefficient_mJ_per_K2_per_mol_of_atoms": 0.75, "density_g_per_cm3": 13.41, "volume_Å3_per_atom": 18.83, "magnetic_order": "antiferromagnetic", "kind_of_order_is_decided_in_this_method": true, "net_moment_μB_per_formula_unit": 0.0, "formation_energy_with_spin_orbit_eV_per_atom": -0.218, "band_gap_with_spin_orbit_eV": 0.0, "states_at_fermi_level_with_spin_orbit_per_eV_per_atom": 0.32, "dimensions_of_bonding": 3, "is_polar": false, "nearest_neighbours_Å": {"Mn–Au": 2.71, "Au–In": 2.83}, "neighbours": {"Mn": "8 Au at 2.71 to 2.95 Å and 2 In at 2.89 and 3.16 Å", "Au1": "3 Mn (2 at 2.72 and 1 at 2.95 Å), 6 Au at 2.87 to 3.09 Å and 2 In at 2.98 Å", "Au2": "2 Mn at 2.74 Å, 7 Au at 2.87 to 3.09 Å and 2 In at 2.94 Å", "Au3": "3 Mn (1 at 2.71 and 2 at 2.79 Å), 3 In (1 at 2.83 and 2 at 2.89 Å) and 3 Au (2 at 2.93 and 1 at 2.94 Å)", "In": "7 Au at 2.83 to 2.98 Å and 2 Mn at 2.89 and 3.16 Å"}, "shortest_distances_of_other_pairs_Å": {"Mn–Mn": 3.69, "In–In": 3.69}, "lowest_mixture_of_other_formulas": [{"formula": "MnAu2", "space_group": "I4/mmm", "share_of_atoms": 0.6, "formation_energy_eV_per_atom": -0.299, "structure_is_from": "the Materials Project"}, {"formula": "AuIn", "space_group": "Cmcm", "share_of_atoms": 0.4, "formation_energy_eV_per_atom": -0.28, "structure_is_from": "our own calculations"}], "energy_above_that_mixture_meV_per_atom": 79}, "run_times": {"relaxation_and_ground_state": ["The learned potential PET-OMat, first guess at the structure, which DFT may not use (10 atoms): 6 s on 4 vCPUs (AMD EPYC).", "r²SCAN single point (10 atoms, 48 k-points, spin-polarised): 26 s on 4 vCPUs (Intel Xeon).", "r²SCAN single point, 30 runs (spin-polarised): from 7 s (10 atoms, 280 k-points, light settings) to 69 s (20 atoms, 240 k-points) on 16 vCPUs, summing to 14 min.", "r²SCAN relaxation, 5 runs (spin-polarised): from 37 s to 1.8 min (both of those: 10 atoms, 480 k-points, 4 steps) on 16 vCPUs, summing to 5.1 min.", "r²SCAN single point with band energies (20 atoms, 240 k-points, bands at 184 k-points, spin-polarised): 4.0 min on 16 vCPUs (Intel Xeon).", "r²SCAN single point with density of states (20 atoms, 48 k-points, 384-point k-mesh for the density of states, spin-polarised): 42 s on 16 vCPUs (Intel Xeon).", "r²SCAN+SOC single point with density of states (20 atoms, 48 k-points, 384-point k-mesh for the density of states): 3.9 min on 16 vCPUs (Intel Xeon).", "Together these used 7.4 vCPU-hours."]}}